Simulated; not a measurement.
{"formula": "LiF", "space_group": "Fm-3m", "property": "the optical frequencies, with the atoms that move in each", "method": {"name": "lattice dynamics at Γ, starting from the crystal as relaxed in BLYP", "program": "our DFT code", "run_in": "BLYP", "as_run": ["Our DFT code calculated the vibrations at Γ by perturbation theory in BLYP, for the relaxed crystal."], "in_general": "The harmonic frequencies at the zone centre of the primitive cell are calculated in the ground state's own method and magnetic order, for a metal or an insulator. They leave out the longitudinal shift, anharmonicity and the rest of the zone, so they can't show that a crystal is stable. Against 15 or more crystals' measurements, r²SCAN's and HSE06's highest frequency was typically 2 or 3% off, more if soft. Our DFT code gives the force constants, or VASP the forces on displaced atoms, from which our own scripts take them. The scripts impose the crystal's symmetry and the acoustic sum rule, and find the modes."}, "notes": ["Our DFT code calculated the vibrations at Γ by perturbation theory in BLYP, for the relaxed crystal."], "structure": {"cell": {"a": 4.083}, "sites": [["Li", "4a", 0, 0, 0], ["F", "4b", 0.5, 0.5, 0.5]], "relaxed_in": "BLYP", "starting_structure": "a measured one from the Crystallography Open Database"}, "values": {"lowest_optical_vibration_at_Γ_in_cm⁻¹": 245, "highest_vibration_at_Γ_without_the_longitudinal_shift_in_cm⁻¹": 245}, "notes_on_the_results": {"notes": ["Optical vibrations at Γ in cm⁻¹: 245 (×3). Its kinetic energy is 73% Li and 27% F. In a polar crystal these are the transverse frequencies.", "Each element's frequency in cm⁻¹, if one of its atoms moved in every primitive cell, all in step, with the other atoms held, as a root mean square over sites and directions: Li 209 and F 127. That leaves out the forces between an atom and its own copies, the nearest 2.9 Å away, so an atom that moved alone could be far faster. The root mean square of all the frequencies at Γ, with the three acoustic ones as zero, is 173 cm⁻¹."]}, "run_times": {"this_calculation": ["Our DFT code, BLYP DFPT Γ-point phonons with their ground state (2 atoms, 8×8×8 k-mesh): 3 s on 4 vCPUs (Intel Xeon)."]}}